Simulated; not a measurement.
{"formula": "SnS", "space_group": "Fm-3m", "property": "Seebeck coefficient against doping and temperature", "of": {"carriers": "electrons"}, "method": {"name": "Boltzmann equation at a constant relaxation time, on r²SCAN's bands with spin–orbit coupling", "program": "The DFT code and BoltzTraP2 26.3.1", "known_error": "In our tests on 18 doped crystals with gaps under 1 eV in r²SCAN, it missed 76 measured coefficients by 24 μV/K in the median, and nine in ten by under 100."}, "notes": ["BoltzTraP2 interpolated the bands from 289 k-points that symmetry leaves distinct, and misses further points near the edges by about 1 meV.", "Each mass is that of one parabolic band with as many electrons and the same conductivity or Seebeck coefficient. Those are of the electrons alone, and count the undoped crystal's own among them.", "While one sign of carrier conducts, the coefficient depends on how the relaxation time changes with energy, and not on its length. The second set of values has scattering in proportion to the density of states, which in doped crystals missed measurements by more, nearly always falling short, and sometimes had the wrong sign.", "The highest power factor is sought among the dopings of 10¹⁷ to 10²¹ per cm³ that give the coefficient the carriers' own sign, and leave the Fermi level within 0.5 eV of the gap.", "Doping only moves the Fermi level in the static crystal's bands, which is crude at 10²¹ per cm³. Phonon drag and polarons are left out, and whether the crystal can be so doped or so heated isn't calculated.", "The remaining notes are on the crystal's structure and ground state.", "The ground state's two gaps alone don't show whether spin–orbit coupling has inverted the bands."], "caution": "Some of these results are doubtful; see the notes after them.", "values": {"net_doping_per_cm3": [1e+18, 1e+19, 1e+20, 1e+21], "seebeck_coefficient_microvolt_per_K": {"300 K": [-149, -252, -92, -25], "600 K": [-39, -96, -150, -53], "900 K": [-20, -39, -139, -81]}, "seebeck_coefficient_with_scattering_by_density_of_states_microvolt_per_K": {"300 K": [-118, -220, -58, -5], "600 K": [-4, -52, -102, -12], "900 K": [10, -2, -78, -23]}, "conductivity_over_relaxation_time_1e18_per_ohm_m_s": {"300 K": [0.85, 2.9, 23, 110], "600 K": [6.0, 6.4, 20, 110], "900 K": [14, 14, 20, 100]}, "undoped_seebeck_coefficient_microvolt_per_K": {"300 K": -51, "600 K": -32, "900 K": -18}, "undoped_seebeck_coefficient_with_scattering_by_density_of_states_microvolt_per_K": {"300 K": -27, "600 K": 1, "900 K": 12}, "undoped_conductivity_over_relaxation_time_1e18_per_ohm_m_s": {"300 K": 0.78, "600 K": 6.0, "900 K": 14}, "undoped_carriers_of_each_sign_per_cm3": {"300 K": 1.5e+18, "600 K": 1.5e+19, "900 K": 4.2e+19}, "fermi_level_above_the_conduction_band_bottom_eV": {"300 K": [-0.07, -0.03, 0.07, 0.33], "600 K": [-0.08, -0.06, 0.04, 0.32], "900 K": [-0.09, -0.08, 0.0, 0.3]}, "conductivity_mass_in_electron_masses": {"300 K": [0.097, 0.099, 0.12, 0.26], "600 K": [0.13, 0.13, 0.15, 0.27], "900 K": [0.17, 0.17, 0.18, 0.27]}, "seebeck_mass_in_electron_masses": {"300 K": [0.79, 0.78, 0.7, 0.85], "600 K": [0.74, 0.74, 0.73, 0.89], "900 K": [0.76, 0.76, 0.77, 0.95]}, "highest_power_factor_over_relaxation_time_1e10_W_per_m_K2_s": {"300 K": 25, "600 K": 45, "900 K": 70}, "doping_at_that_power_factor_per_cm3": {"300 K": 3e+19, "600 K": 1e+20, "900 K": 4e+20}, "seebeck_coefficient_at_that_power_factor_microvolt_per_K": {"300 K": -165, "600 K": -136, "900 K": -112}, "gap_of_these_bands_eV": 0.15}, "structure": {"cell": {"a": 5.811}, "sites": [["Sn", "4a", 0, 0, 0], ["S", "4b", 0.5, 0.5, 0.5]], "relaxed_in": "r²SCAN", "starting_structure": "a calculated one from the Materials Project"}, "ground_state": {"method": "r²SCAN", "program": "dft", "energy_above_hull_meV_per_atom": 96, "magnetic_order": "none"}, "notes_on_the_results": {"notes": ["The undoped crystal's own electrons and holes change the coefficient by 10 μV/K or more up to 10¹⁹ per cm³ at 300 K, up to 10²⁰ at 600 K and up to 10²⁰ at 900 K, and the second set's often at heavier doping and lower temperature too. Those values hang on the gap, and on giving electrons and holes the same relaxation time. r²SCAN usually makes a gap too narrow. HSE06 gives these bands a gap of 0.15 eV.", "The bands have a gap of 0.15 eV, against a gap or overlap of under 0.05 eV without spin–orbit coupling.", "Within 0.3 eV of their bottom, the conduction bands have minima at a point near k = (0.56, 0.5, 0.44) (4 valleys). Here k is in the reciprocal axes of the conventional cell. Valleys with a barrier of under 15 meV between them count as one.", "If the real crystal has a gap, even HSE06 may leave it too narrow or closed, since the structure was relaxed without one, which can move the bonds that set it.", "The undoped values hang on the gap, and the coefficient above all on the assumption that electrons and holes have the same relaxation time. At 600 and 900 K the two sets disagree even in its sign, so the bands alone don't settle it.", "The remaining notes are on the crystal's structure and ground state.", "The crystal lies 96 meV per atom above another structure of this formula, a measured one (COD 8104281) in space group Pnma.", "The ground state's bands, in r²SCAN, touch or overlap only slightly, and that functional can close a real gap."]}, "run_times": {"this_property": ["r²SCAN+SOC single point with band energies, 4 runs (2 atoms, 7×7×7 k-mesh): from 6 s (bands at 35 k-points) to 10 s (bands at 88 k-points) on 4 vCPUs (AMD EPYC), summing to 32 s.", "BoltzTraP2, band interpolation and Boltzmann transport (2 atoms, 3 bands, 289 irreducible k-points): 19 s on 4 vCPUs (AMD EPYC).", "BoltzTraP2, band interpolation and search for valleys (2 atoms, 3 bands, 289 irreducible k-points): 21 s on 4 vCPUs (AMD EPYC).", "Together these used 4.8 vCPU-minutes."]}}